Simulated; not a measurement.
{"pair": "Mo–Pt", "atomic_numbers": [42, 78], "series": ["Short-range repulsion between Mo and another atom", "Short-range repulsion between Pt and another atom"], "about": "The energy of two neutral atoms as they're pushed together, over that of the separate atoms in the same method. It sets how an ion scatters and slows in plasma etching, sputtering and implantation. Each value is that of the lowest electronic state found with the nuclei at rest. A real collision can be too fast to stay in that state, and can eject electrons, and in a solid the neighbours change the last few eV.", "method": "All-electron calculations in PySCF, spin-unrestricted, with scalar relativity (spin-free X2C), Gaussian nuclei, density fitting and no spin–orbit coupling. The basis is Dyall's uncontracted all-electron triple-zeta one, to which we added even-tempered diffuse functions, and d and f functions in its gaps. It has no counterpoise correction. Of the functionals, r²SCAN is the main one, and only ωB97M-V has a term for dispersion.", "search": "At each distance r²SCAN searched the spins and the numbers of filled σ, π, δ and φ orbitals, in the like double-zeta basis, with real orbitals and the symmetry C2v. It moved one electron at a time, tried the neighbouring distances' configurations and orbitals, and tried opposite spins on the two atoms. The other methods ranked up to twelve of its configurations within 2 eV of its lowest, in that basis. Its own lowest few and each of theirs were then run in the triple-zeta basis, where each method gives its lowest. They all start from r²SCAN's orbitals, so they can miss a state that it puts higher or lacks, as where Hartree–Fock would part the two spins further, or slide into another of the same symmetry. No solution's stability was tested, so one may be a saddle point, and too high. For each free atom, up to eight within 2 eV were run in every method. A d-block atom was also run from every high-spin filling of its s and d orbitals, and of their hybrids. Under about 100 eV, Hartree–Fock then made a like search of its own for the pair, and gives the lower of its two results. MP2 and CCSD(T) weren't run on that search's states.", "correlated_methods": "CCSD(T) is unrestricted MP2 in the triple-zeta basis, plus the difference between CCSD(T) and MP2 in the double-zeta one, without its highest empty orbitals. For the pair it's the lowest over the configurations that are lowest in r²SCAN, ωB97M-V or MP2. A run with an amplitude over 0.6 has broken down, and isn't counted, for the pair or for an atom. CCSD(T) also needs the same Hartree–Fock determinant in both bases. So under 100 eV it isn't given where a jump in the difference between their MP2 correlation energies suggests otherwise, as at about 0.2% of points. MP2 and CCSD(T) correlate the outer 46 of the 120 electrons, and are given only at distances where a gap still lies between those and the rest. In MP2 tests of four heavy pairs that freeze shallow shells, that raised the repulsion by up to 4% at 20 to 110 eV, and by up to 16% at a few eV.", "formulas": "ZBL, Kr–C and Molière aren't calculations of this pair. They're the general screened Coulomb formulas that simulators of sputtering and implantation use, with the last two on Firsov's screening length, as in SDTrimSP's manual (Mutzke et al., report IPP 2019-02).", "numerical_checks": "A sample of 89 pairs was searched again, about twice as widely. Atoms with open d shells are the hardest to search, and there is one such atom in 39 of those pairs, and two in 14. Of the sample's 1845 distances, the second search was over 0.05 eV lower at 5 (at worst by 0.08 eV, for Mg–La at 2.2 Å, or 4% of its energy of 2.11 eV), and the first at 4 (at worst by 0.12 eV, for Br–Zr at 2 Å, or 7.1% of its energy of -1.67 eV). At 24 test geometries of 12 pairs, a much finer grid, exact integrals on the same density, and dropping fewer nearly dependent functions each moved r²SCAN's repulsion by at most 0.004 eV, and at most 0.7%.", "lab_check": "This sort of pair hasn't been checked against measurements, which we have only for pairs of noble gases. Pairs of noble gases missed our check against 26 curves of 14 pairs, which were fitted to the scattering of fast beams between 1954 and 1974, and mostly come from one review (Leonas, Sov. Phys. Usp. 15, 266 (1973)). At the middles of those curves, from 0.4 to 78 eV, r²SCAN's closest approach is off by a mean 5.4% (the mark was 5%, the signed mean is +3.7% and the worst 13%), CCSD(T)'s by 5.4% and the ZBL formula's by 9.7%. In its changes between pairs, of a mean 0.61 Å, r²SCAN is off by 21% (the mark was a third), with the right sign in 219 of the 222 over 0.1 Å.", "doubts": ["All the methods lack spin–orbit coupling, which is strong in Pt. In rough tests of six pairs with W, Pt, Pb or Bi (smeared r²SCAN without spin, in the double-zeta basis), it raised the repulsion by 8 to 48% at 2 to 5 eV, and moved it by up to 5% near 35 eV, and by at most 0.6% over 200 eV. So the last few eV are probably too low, and the free atom's spin needn't be the real one's.", "Some of these results are doubtful; see the notes after them."], "free_atoms_in_r²SCAN": {"Mo": {"spin": 6, "highest_filled_level_eV": -4.82}, "Pt": {"spin": 2, "highest_filled_level_eV": -5.54}}, "energies_eV": [{"distance_Å": 0.35, "r²SCAN": 10921.9, "LDA": 10895.7, "PBE0": 10916.0, "ωB97M-V": 10921.1, "Hartree–Fock": 10939.1, "ZBL": 11850.5, "Kr–C": 10555.6, "Molière": 12138.6}, {"distance_Å": 0.4, "r²SCAN": 7500.3, "LDA": 7478.8, "PBE0": 7495.3, "ωB97M-V": 7499.3, "Hartree–Fock": 7513.3, "MP2": 7506.6, "CCSD(T)": 7508.5, "ZBL": 8133.8, "Kr–C": 7168.0, "Molière": 8623.8}, {"distance_Å": 0.45, "r²SCAN": 5224.5, "LDA": 5207.4, "PBE0": 5220.5, "ωB97M-V": 5223.6, "Hartree–Fock": 5232.2, "MP2": 5226.6, "CCSD(T)": 5228.5, "ZBL": 5741.8, "Kr–C": 5001.1, "Molière": 6254.1}, {"distance_Å": 0.5, "r²SCAN": 3703.1, "LDA": 3689.5, "PBE0": 3700.0, "ωB97M-V": 3702.4, "Hartree–Fock": 3708.6, "MP2": 3702.1, "CCSD(T)": 3704.2, "ZBL": 4146.3, "Kr–C": 3568.2, "Molière": 4604.6}, {"distance_Å": 0.6, "r²SCAN": 2005.7, "LDA": 1995.7, "PBE0": 2003.8, "ωB97M-V": 2005.3, "Hartree–Fock": 2010.4, "MP2": 2003.6, "CCSD(T)": 2005.6, "ZBL": 2279.1, "Kr–C": 1915.1, "Molière": 2577.9}, {"distance_Å": 0.7, "r²SCAN": 1159.6, "LDA": 1151.5, "PBE0": 1158.2, "ωB97M-V": 1159.3, "Hartree–Fock": 1164.6, "MP2": 1157.7, "CCSD(T)": 1159.7, "ZBL": 1320.7, "Kr–C": 1084.0, "Molière": 1487.5}, {"distance_Å": 0.8, "r²SCAN": 682.6, "LDA": 676.2, "PBE0": 681.6, "ωB97M-V": 682.4, "Hartree–Fock": 687.2, "MP2": 680.6, "CCSD(T)": 682.4, "ZBL": 796.1, "Kr–C": 637.2, "Molière": 876.7}, {"distance_Å": 0.9, "r²SCAN": 405.5, "LDA": 400.6, "PBE0": 404.9, "ωB97M-V": 405.4, "Hartree–Fock": 409.7, "MP2": 403.6, "CCSD(T)": 405.3, "ZBL": 495.2, "Kr–C": 384.9, "Molière": 525.0}, {"distance_Å": 1.0, "r²SCAN": 244.6, "LDA": 240.6, "PBE0": 244.1, "ωB97M-V": 244.5, "Hartree–Fock": 248.4, "MP2": 242.7, "CCSD(T)": 244.3, "ZBL": 316.3, "Kr–C": 237.2, "Molière": 318.4}, {"distance_Å": 1.1, "r²SCAN": 149.3, "LDA": 145.9, "PBE0": 149.0, "ωB97M-V": 149.2, "Hartree–Fock": 153.1, "MP2": 147.5, "CCSD(T)": 149.0, "ZBL": 206.8, "Kr–C": 148.3, "Molière": 195.0}, {"distance_Å": 1.2, "r²SCAN": 91.44, "LDA": 88.33, "PBE0": 91.29, "ωB97M-V": 91.5, "Hartree–Fock": 95.43, "MP2": 89.49, "CCSD(T)": 91.13, "ZBL": 138.1, "Kr–C": 93.83, "Molière": 120.4}, {"distance_Å": 1.3, "r²SCAN": 55.65, "LDA": 52.73, "PBE0": 55.62, "ωB97M-V": 55.8, "Hartree–Fock": 59.98, "MP2": 53.57, "CCSD(T)": 55.33, "ZBL": 93.92, "Kr–C": 59.88, "Molière": 74.91}, {"distance_Å": 1.4, "r²SCAN": 33.21, "LDA": 30.31, "PBE0": 33.21, "ωB97M-V": 33.31, "Hartree–Fock": 38.15, "MP2": 31.16, "CCSD(T)": 32.81, "ZBL": 65.0, "Kr–C": 38.49, "Molière": 46.87}, {"distance_Å": 1.5, "r²SCAN": 19.15, "LDA": 16.36, "PBE0": 19.27, "ωB97M-V": 19.37, "Hartree–Fock": 24.43, "MP2": 16.98, "CCSD(T)": 18.74, "ZBL": 45.69, "Kr–C": 24.88, "Molière": 29.47}, {"distance_Å": 1.6, "r²SCAN": 10.44, "LDA": 7.761, "PBE0": 10.66, "ωB97M-V": 10.78, "Hartree–Fock": 16.01, "MP2": 8.146, "CCSD(T)": 10.01, "ZBL": 32.57, "Kr–C": 16.17, "Molière": 18.62}, {"distance_Å": 1.8, "r²SCAN": 1.204, "LDA": -0.901, "PBE0": 1.791, "ωB97M-V": 2.165, "Hartree–Fock": 6.81, "MP2": -0.494, "CCSD(T)": 1.173, "ZBL": 17.16, "Kr–C": 6.907, "Molière": 7.512}, {"distance_Å": 2.0, "r²SCAN": -2.213, "LDA": -4.066, "PBE0": -1.589, "ωB97M-V": -1.243, "Hartree–Fock": 2.956, "MP2": -2.783, "CCSD(T)": -2.244, "ZBL": 9.391, "Kr–C": 2.99, "Molière": 3.069}, {"distance_Å": 2.2, "r²SCAN": -3.098, "LDA": -4.749, "PBE0": -2.509, "ωB97M-V": -2.207, "Hartree–Fock": 1.073, "MP2": -2.89, "CCSD(T)": -3.028, "ZBL": 5.293, "Kr–C": 1.307, "Molière": 1.267}], "closest_approach": {"about": "The turning point of a head-on collision with that energy in the centre-of-mass frame, by interpolating each method's energies.", "values": [{"energy_eV": 1, "distance_Å": {"r²SCAN": 1.808, "LDA": 1.735, "PBE0": 1.832, "ωB97M-V": 1.848, "MP2": 1.741, "CCSD(T)": 1.807, "ZBL": 2.821, "Kr–C": 2.265, "Molière": 2.254}, "formulas'_errors_in_%_of_r²SCAN's_distance": {"ZBL": 56.1, "Kr–C": 25.3, "Molière": 24.7}, "of_the_methods_but_Hartree–Fock": {"spread_in_%_of_r²SCAN's_distance": 6.3, "against_ZBL": "all stop the atoms closer together"}}, {"energy_eV": 3, "distance_Å": {"r²SCAN": 1.742, "LDA": 1.686, "PBE0": 1.758, "ωB97M-V": 1.77, "Hartree–Fock": 1.997, "MP2": 1.689, "CCSD(T)": 1.74, "ZBL": 2.406, "Kr–C": 1.999, "Molière": 2.005}, "formulas'_errors_in_%_of_r²SCAN's_distance": {"ZBL": 38.1, "Kr–C": 14.8, "Molière": 15.1}, "of_the_methods_but_Hartree–Fock": {"spread_in_%_of_r²SCAN's_distance": 4.8, "against_ZBL": "all stop the atoms closer together"}}, {"energy_eV": 10, "distance_Å": {"r²SCAN": 1.606, "LDA": 1.569, "PBE0": 1.61, "ωB97M-V": 1.612, "Hartree–Fock": 1.71, "MP2": 1.575, "CCSD(T)": 1.6, "ZBL": 1.979, "Kr–C": 1.713, "Molière": 1.737}, "formulas'_errors_in_%_of_r²SCAN's_distance": {"ZBL": 23.2, "Kr–C": 6.6, "Molière": 8.1}, "of_the_methods_but_Hartree–Fock": {"spread_in_%_of_r²SCAN's_distance": 2.7, "against_ZBL": "all stop the atoms closer together"}}, {"energy_eV": 30, "distance_Å": {"r²SCAN": 1.419, "LDA": 1.402, "PBE0": 1.419, "ωB97M-V": 1.42, "Hartree–Fock": 1.453, "MP2": 1.407, "CCSD(T)": 1.417, "ZBL": 1.625, "Kr–C": 1.457, "Molière": 1.496}, "formulas'_errors_in_%_of_r²SCAN's_distance": {"ZBL": 14.5, "Kr–C": 2.7, "Molière": 5.4}, "of_the_methods_but_Hartree–Fock": {"spread_in_%_of_r²SCAN's_distance": 1.3, "against_ZBL": "all stop the atoms closer together"}}, {"energy_eV": 100, "distance_Å": {"r²SCAN": 1.182, "LDA": 1.175, "PBE0": 1.181, "ωB97M-V": 1.182, "Hartree–Fock": 1.19, "MP2": 1.178, "CCSD(T)": 1.181, "ZBL": 1.283, "Kr–C": 1.186, "Molière": 1.239}, "formulas'_errors_in_%_of_r²SCAN's_distance": {"ZBL": 8.6, "Kr–C": 0.4, "Molière": 4.8}, "of_the_methods_but_Hartree–Fock": {"spread_in_%_of_r²SCAN's_distance": 0.5, "against_ZBL": "all stop the atoms closer together"}}, {"energy_eV": 300, "distance_Å": {"r²SCAN": 0.959, "LDA": 0.956, "PBE0": 0.959, "ωB97M-V": 0.959, "Hartree–Fock": 0.962, "MP2": 0.958, "CCSD(T)": 0.959, "ZBL": 1.012, "Kr–C": 0.951, "Molière": 1.012}, "formulas'_errors_in_%_of_r²SCAN's_distance": {"ZBL": 5.5, "Kr–C": -0.9, "Molière": 5.5}, "of_the_methods_but_Hartree–Fock": {"spread_in_%_of_r²SCAN's_distance": 0.3, "against_ZBL": "all stop the atoms closer together"}}, {"energy_eV": 1000, "distance_Å": {"r²SCAN": 0.728, "LDA": 0.726, "PBE0": 0.727, "ωB97M-V": 0.728, "Hartree–Fock": 0.729, "MP2": 0.727, "CCSD(T)": 0.728, "ZBL": 0.754, "Kr–C": 0.715, "Molière": 0.775}, "formulas'_errors_in_%_of_r²SCAN's_distance": {"ZBL": 3.6, "Kr–C": -1.8, "Molière": 6.5}, "of_the_methods_but_Hartree–Fock": {"spread_in_%_of_r²SCAN's_distance": 0.2, "against_ZBL": "all stop the atoms closer together"}}, {"energy_eV": 3000, "distance_Å": {"r²SCAN": 0.533, "LDA": 0.532, "PBE0": 0.533, "ωB97M-V": 0.533, "Hartree–Fock": 0.533, "MP2": 0.533, "CCSD(T)": 0.533, "ZBL": 0.553, "Kr–C": 0.527, "Molière": 0.573}, "formulas'_errors_in_%_of_r²SCAN's_distance": {"ZBL": 3.8, "Kr–C": -1.1, "Molière": 7.6}, "of_the_methods_but_Hartree–Fock": {"spread_in_%_of_r²SCAN's_distance": 0.1, "against_ZBL": "all stop the atoms closer together"}}]}, "momentum_transfer_cross_section": {"about": "The classical scattering integral of 1 − cos θ over the impact area, at that energy in the centre-of-mass frame, by our own quadrature. A calculated curve counts only where it's positive, so the pair's attraction is left out. The nuclear stopping is the energy that the moving atom loses to one at rest, integrated over the impact area, and so is that area times half its loss in a head-on collision. It's for the elements' mean masses, and leaves out electronic stopping.", "values": [{"energy_eV": 100, "area_Å²": {"r²SCAN": 4.96, "LDA": 4.9, "PBE0": 4.95, "ωB97M-V": 4.95, "MP2": 4.92, "CCSD(T)": 4.95, "ZBL": 5.95, "Kr–C": 5.0, "Molière": 5.39}, "formulas'_errors_in_%_of_r²SCAN's_area": {"ZBL": 19.9, "Kr–C": 0.8, "Molière": 8.6}, "nuclear_stopping": {"Mo on Pt": {"energy_in_the_laboratory_eV": 149, "eV_Å²": {"r²SCAN": 327.0, "ZBL": 392.0}}, "Pt on Mo": {"energy_in_the_laboratory_eV": 303, "eV_Å²": {"r²SCAN": 665.0, "ZBL": 797.0}}}}, {"energy_eV": 300, "area_Å²": {"r²SCAN": 3.35, "LDA": 3.33, "PBE0": 3.34, "ωB97M-V": 3.34, "MP2": 3.34, "CCSD(T)": 3.34, "ZBL": 3.76, "Kr–C": 3.3, "Molière": 3.68}, "formulas'_errors_in_%_of_r²SCAN's_area": {"ZBL": 12.5, "Kr–C": -1.5, "Molière": 10.0}, "nuclear_stopping": {"Mo on Pt": {"energy_in_the_laboratory_eV": 448, "eV_Å²": {"r²SCAN": 662.0, "ZBL": 744.0}}, "Pt on Mo": {"energy_in_the_laboratory_eV": 910, "eV_Å²": {"r²SCAN": 1350.0, "ZBL": 1510.0}}}}, {"energy_eV": 1000, "area_Å²": {"r²SCAN": 1.99, "LDA": 1.99, "PBE0": 1.99, "ωB97M-V": 1.99, "MP2": 1.99, "CCSD(T)": 1.99, "ZBL": 2.15, "Kr–C": 1.93, "Molière": 2.24}, "formulas'_errors_in_%_of_r²SCAN's_area": {"ZBL": 7.8, "Kr–C": -3.4, "Molière": 12.2}, "nuclear_stopping": {"Mo on Pt": {"energy_in_the_laboratory_eV": 1492, "eV_Å²": {"r²SCAN": 1320.0, "ZBL": 1420.0}}, "Pt on Mo": {"energy_in_the_laboratory_eV": 3033, "eV_Å²": {"r²SCAN": 2670.0, "ZBL": 2880.0}}}}, {"energy_eV": 3000, "area_Å²": {"r²SCAN": 1.12, "LDA": 1.12, "PBE0": 1.12, "ωB97M-V": 1.12, "MP2": 1.12, "CCSD(T)": 1.12, "ZBL": 1.2, "Kr–C": 1.09, "Molière": 1.29}, "formulas'_errors_in_%_of_r²SCAN's_area": {"ZBL": 7.1, "Kr–C": -3.0, "Molière": 15.1}, "nuclear_stopping": {"Mo on Pt": {"energy_in_the_laboratory_eV": 4476, "eV_Å²": {"r²SCAN": 2210.0, "ZBL": 2370.0}}, "Pt on Mo": {"energy_in_the_laboratory_eV": 9100, "eV_Å²": {"r²SCAN": 4500.0, "ZBL": 4820.0}}}}]}, "electronic_states": {"about": "In r²SCAN. The screening is the energy as a share of the bare nuclei's repulsion. The spin is the excess of electrons with one spin over those with the other, or 2S. Where S² is well over S(S + 1), the determinant mixes several spin states, and its spin needn't be the true ground state's. Other methods' spins are given where their lowest configuration's differs. A dipole is positive if the second atom's end is. The next configuration's energy is over the lowest's, and is given only where one that was run lies within 1 eV. It has to differ in its numbers of σ, π, δ or φ electrons, or of doubly filled orbitals.", "values": [{"distance_Å": 0.35, "screening": 0.081, "electrons": "41 σ, 48 π, 24 δ, 7 φ", "spin": 2, "S²": 2.0, "highest_filled_level_eV": -3.35, "dipole_D": -0.48, "starts_tried": 21}, {"distance_Å": 0.4, "screening": 0.0636, "electrons": "42 σ, 49 π, 24 δ, 5 φ", "spin": 2, "S²": 2.02, "highest_filled_level_eV": -3.04, "dipole_D": -6.64, "starts_tried": 27}, {"distance_Å": 0.45, "screening": 0.0498, "electrons": "42 σ, 50 π, 24 δ, 4 φ", "spin": 2, "S²": 2.02, "highest_filled_level_eV": -2.58, "dipole_D": -2.03, "spin_in_other_methods": {"Hartree–Fock": 4}, "next_configuration_eV": 0.3, "starts_tried": 27}, {"distance_Å": 0.5, "screening": 0.0392, "electrons": "43 σ, 50 π, 23 δ, 4 φ", "spin": 4, "S²": 6.0, "highest_filled_level_eV": -3.04, "dipole_D": -2.23, "next_configuration_eV": 0.57, "starts_tried": 33}, {"distance_Å": 0.6, "screening": 0.0255, "electrons": "43 σ, 51 π, 22 δ, 4 φ", "spin": 4, "S²": 6.01, "highest_filled_level_eV": -3.25, "dipole_D": -4.08, "spin_in_other_methods": {"Hartree–Fock": 6}, "next_configuration_eV": 0.18, "starts_tried": 22}, {"distance_Å": 0.7, "screening": 0.0172, "electrons": "44 σ, 50 π, 22 δ, 4 φ", "spin": 4, "S²": 6.06, "highest_filled_level_eV": -3.95, "dipole_D": -4.9, "spin_in_other_methods": {"Hartree–Fock": 6}, "next_configuration_eV": 0.07, "starts_tried": 21}, {"distance_Å": 0.8, "screening": 0.0116, "electrons": "44 σ, 50 π, 22 δ, 4 φ", "spin": 4, "S²": 6.04, "highest_filled_level_eV": -3.43, "dipole_D": -3.97, "next_configuration_eV": 0.19, "starts_tried": 23}, {"distance_Å": 0.9, "screening": 0.00774, "electrons": "44 σ, 50 π, 22 δ, 4 φ", "spin": 4, "S²": 6.03, "highest_filled_level_eV": -3.53, "dipole_D": -3.92, "next_configuration_eV": 0.3, "starts_tried": 24}, {"distance_Å": 1.0, "screening": 0.00518, "electrons": "44 σ, 50 π, 22 δ, 4 φ", "spin": 4, "S²": 6.03, "highest_filled_level_eV": -4.01, "dipole_D": -4.11, "next_configuration_eV": 0.46, "starts_tried": 24}, {"distance_Å": 1.1, "screening": 0.00348, "electrons": "44 σ, 50 π, 22 δ, 4 φ", "spin": 4, "S²": 6.02, "highest_filled_level_eV": -4.09, "dipole_D": -4.29, "next_configuration_eV": 0.18, "starts_tried": 22}, {"distance_Å": 1.2, "screening": 0.00233, "electrons": "45 σ, 49 π, 22 δ, 4 φ", "spin": 4, "S²": 6.01, "highest_filled_level_eV": -4.22, "dipole_D": -0.87, "next_configuration_eV": 0.16, "starts_tried": 36}, {"distance_Å": 1.3, "screening": 0.00153, "electrons": "45 σ, 49 π, 22 δ, 4 φ", "spin": 4, "S²": 6.01, "highest_filled_level_eV": -3.97, "dipole_D": -1.1, "spin_in_other_methods": {"ωB97M-V": 2}, "next_configuration_eV": 0.13, "starts_tried": 41}, {"distance_Å": 1.4, "screening": 0.000986, "electrons": "45 σ, 48 π, 23 δ, 4 φ", "spin": 2, "S²": 2.0, "highest_filled_level_eV": -3.16, "dipole_D": 0.67, "next_configuration_eV": 0.2, "starts_tried": 45}, {"distance_Å": 1.5, "screening": 0.000609, "electrons": "45 σ, 48 π, 23 δ, 4 φ", "spin": 2, "S²": 2.01, "highest_filled_level_eV": -3.24, "dipole_D": 0.58, "next_configuration_eV": 0.33, "starts_tried": 44}, {"distance_Å": 1.6, "screening": 0.000354, "electrons": "45 σ, 48 π, 23 δ, 4 φ", "spin": 2, "S²": 2.01, "highest_filled_level_eV": -3.28, "dipole_D": 0.44, "next_configuration_eV": 0.06, "starts_tried": 41}, {"distance_Å": 1.8, "screening": 4.59e-05, "electrons": "45 σ, 49 π, 22 δ, 4 φ", "spin": 4, "S²": 6.02, "highest_filled_level_eV": -3.79, "dipole_D": -0.96, "spin_in_other_methods": {"MP2": 2}, "next_configuration_eV": 0.66, "starts_tried": 32}, {"distance_Å": 2.0, "screening": -9.38e-05, "electrons": "45 σ, 49 π, 22 δ, 4 φ", "spin": 4, "S²": 6.04, "highest_filled_level_eV": -4.2, "dipole_D": -1.73, "next_configuration_eV": 0.47, "starts_tried": 34}, {"distance_Å": 2.2, "screening": -0.000144, "electrons": "45 σ, 49 π, 22 δ, 4 φ", "spin": 4, "S²": 6.1, "highest_filled_level_eV": -4.49, "dipole_D": -2.62, "next_configuration_eV": 0.26, "starts_tried": 31}]}, "convergence_with_the_basis": [{"distance_Å": 0.5, "r²SCAN_eV": {"double_zeta": 3728.0, "triple_zeta": 3703.1, "quadruple_zeta": 3695.7}, "triple_over_quadruple_in_%": 0.2}, {"distance_Å": 1.0, "r²SCAN_eV": {"double_zeta": 247.0, "triple_zeta": 244.6, "quadruple_zeta": 242.3}, "triple_over_quadruple_in_%": 0.9}, {"distance_Å": 1.4, "r²SCAN_eV": {"double_zeta": 34.12, "triple_zeta": 33.21, "quadruple_zeta": 32.86}, "triple_over_quadruple_in_%": 1.1}, {"distance_Å": 1.8, "r²SCAN_eV": {"double_zeta": 1.376, "triple_zeta": 1.204, "quadruple_zeta": 1.168}, "triple_over_quadruple_in_%": 3.0}], "against_VASP": {"about": "How close VASP's PAW files can come. These are other runs than those above: r²SCAN without spin and with Fermi smearing of 0.3 eV, for the pair and its atoms, so that both codes treat spin and occupations alike. The values are free energies. VASP had its PBE-made files, a cubic box of 11 Å and the stated cutoff. Its error is against PySCF with all electrons, and includes those of its frozen cores, its overlapping spheres, its cutoff and its box, and that of PySCF's basis. The box's reached 3.5% in tests with Cs, at 3 eV. VASP's error is given as a percentage only where the all-electron repulsion is over 3 eV. A null is a run that didn't converge or finish, as VASP's may not where its spheres overlap far.", "values": [{"distance_Å": 1.1, "all_electrons_eV": 145.9, "VASP_eV": {"Mo and Pt at 400 eV": 45.21, "Mo_pv and Pt_pv at 400 eV": 143.9, "Mo_sv_GW and Pt_sv_GW at 900 eV": 160.9}, "error_in_%": {"Mo and Pt at 400 eV": -69.0, "Mo_pv and Pt_pv at 400 eV": -1.4, "Mo_sv_GW and Pt_sv_GW at 900 eV": 10.3}}, {"distance_Å": 1.2, "all_electrons_eV": 87.8, "VASP_eV": {"Mo and Pt at 400 eV": 27.54, "Mo_pv and Pt_pv at 400 eV": 87.34, "Mo_sv_GW and Pt_sv_GW at 900 eV": 96.96}, "error_in_%": {"Mo and Pt at 400 eV": -68.6, "Mo_pv and Pt_pv at 400 eV": -0.5, "Mo_sv_GW and Pt_sv_GW at 900 eV": 10.4}}, {"distance_Å": 1.3, "all_electrons_eV": 51.85, "VASP_eV": {"Mo and Pt at 400 eV": 17.23, "Mo_pv and Pt_pv at 400 eV": 51.58, "Mo_sv_GW and Pt_sv_GW at 900 eV": 56.68}, "error_in_%": {"Mo and Pt at 400 eV": -66.8, "Mo_pv and Pt_pv at 400 eV": -0.5, "Mo_sv_GW and Pt_sv_GW at 900 eV": 9.3}}, {"distance_Å": 1.4, "all_electrons_eV": 29.45, "VASP_eV": {"Mo and Pt at 400 eV": 10.95, "Mo_pv and Pt_pv at 400 eV": 29.29, "Mo_sv_GW and Pt_sv_GW at 900 eV": 31.62}, "error_in_%": {"Mo and Pt at 400 eV": -62.8, "Mo_pv and Pt_pv at 400 eV": -0.6, "Mo_sv_GW and Pt_sv_GW at 900 eV": 7.4}}, {"distance_Å": 1.5, "all_electrons_eV": 15.49, "VASP_eV": {"Mo and Pt at 400 eV": 6.194, "Mo_pv and Pt_pv at 400 eV": 15.5, "Mo_sv_GW and Pt_sv_GW at 900 eV": 16.33}, "error_in_%": {"Mo and Pt at 400 eV": -60.0, "Mo_pv and Pt_pv at 400 eV": 0.1, "Mo_sv_GW and Pt_sv_GW at 900 eV": 5.4}}, {"distance_Å": 1.6, "all_electrons_eV": 6.831, "VASP_eV": {"Mo and Pt at 400 eV": 2.261, "Mo_pv and Pt_pv at 400 eV": 6.987, "Mo_sv_GW and Pt_sv_GW at 900 eV": 7.133}, "error_in_%": {"Mo and Pt at 400 eV": -66.9, "Mo_pv and Pt_pv at 400 eV": 2.3, "Mo_sv_GW and Pt_sv_GW at 900 eV": 4.4}}, {"distance_Å": 1.8, "all_electrons_eV": -1.785, "VASP_eV": {"Mo and Pt at 400 eV": -2.878, "Mo_pv and Pt_pv at 400 eV": -1.583, "Mo_sv_GW and Pt_sv_GW at 900 eV": -1.72}}, {"distance_Å": 2.0, "all_electrons_eV": -4.809, "VASP_eV": {"Mo and Pt at 400 eV": -5.042, "Mo_pv and Pt_pv at 400 eV": -4.724, "Mo_sv_GW and Pt_sv_GW at 900 eV": -4.78}}, {"distance_Å": 2.2, "all_electrons_eV": -5.453, "VASP_eV": {"Mo and Pt at 400 eV": -5.459, "Mo_pv and Pt_pv at 400 eV": -5.432, "Mo_sv_GW and Pt_sv_GW at 900 eV": -5.434}}, {"distance_Å": 2.4, "all_electrons_eV": -5.079, "VASP_eV": {"Mo and Pt at 400 eV": -5.041, "Mo_pv and Pt_pv at 400 eV": -5.071, "Mo_sv_GW and Pt_sv_GW at 900 eV": -5.062}}]}, "notes_on_the_results": {"doubts": ["At 1.6, 1.8 Å MP2 is over 1.5 eV and over 10% from CCSD(T), so its second order isn't enough there."]}, "run_times": ["a free atom's levels in PySCF, in r²SCAN and then Hartree–Fock, to choose its frozen core, 2 runs (1 atoms): 10 s each on 16 vCPUs (AMD EPYC).", "all-electron runs of a free atom in PySCF: a search of its configurations in r²SCAN, and then LDA, PBE0, ωB97M-V, Hartree–Fock, MP2 and CCSD(T), 2 runs (1 atoms): 209 to 346 s each on 16 vCPUs (AMD EPYC).", "all-electron runs of the pair at each distance in PySCF: a search of its configurations in r²SCAN, and then LDA, PBE0, ωB97M-V, Hartree–Fock, MP2 and CCSD(T) (2 atoms): 24,095 s on 32 vCPUs (AMD EPYC).", "a search of the pair's configurations, in all-electron Hartree–Fock in PySCF (2 atoms): 5,270 s on 32 vCPUs (AMD EPYC).", "all-electron runs of a free atom in PySCF, from each high-spin filling of its s and d orbitals: r²SCAN, LDA, PBE0, ωB97M-V, Hartree–Fock, MP2 and CCSD(T), 2 runs (1 atoms): 227 to 615 s each on 16 vCPUs (AMD EPYC).", "all-electron r²SCAN single points without spin in PySCF, of the pair and its atoms (2 atoms): 378 s on 16 vCPUs (AMD EPYC)."]}